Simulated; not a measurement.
{"formula": "AgCdGaTe3", "space_group": "Cm", "property": "Seebeck coefficient against doping and temperature", "of": {"carriers": "holes"}, "method": {"name": "Boltzmann equation at a constant relaxation time, on HSE06's bands with spin–orbit coupling, as our own script fitted them to its levels and r²SCAN's", "program": "The DFT code and BoltzTraP2 26.3.1", "known_error": "In our tests on 16 doped crystals with gaps under 1 eV in r²SCAN, it missed 66 measured coefficients by 20 μV/K in the median, and nine in ten by under 70."}, "notes": ["BoltzTraP2 interpolated the bands from 488 k-points that symmetry leaves distinct, and misses further points near the edges by about 1 meV.", "The undoped values hang on the gap, and the coefficient above all on the assumption that electrons and holes have the same relaxation time. At 300 and 600 K they hold only for a perfect crystal, since a real one's defects can outnumber so few carriers. At 300 K the coefficient can be tens of μV/K off, since the sums count no state over 18 kT from the Fermi level.", "Each mass is that of one parabolic band with as many holes and the same conductivity or Seebeck coefficient. Those are of the holes alone, and count the undoped crystal's own among them.", "While one sign of carrier conducts, the coefficient depends on how the relaxation time changes with energy, and not on its length. The second set of values has scattering in proportion to the density of states, which in doped crystals missed measurements by more, nearly always falling short, and sometimes had the wrong sign.", "Doping only moves the Fermi level in the static crystal's bands, which is crude at 10²¹ per cm³. Phonon drag and polarons are left out, and whether the crystal can be so doped or so heated isn't calculated.", "The remaining notes are on the crystal's structure and ground state.", "The ground state's two gaps alone don't show whether spin–orbit coupling has inverted the bands.", "r²SCAN+rVV10 puts Cu's and Ag's filled d levels too high, so such a compound's gap is typically 0.6 to 1.1 eV too narrow, and can close.", "With spin–orbit coupling a gap in r²SCAN+rVV10 is usually too narrow, unless the bands are inverted, so it needn't be nearer the real one than the gap without."], "caution": "Some of these results are doubtful; see the notes after them.", "values": {"net_doping_per_cm3": [1e+18, 1e+19, 1e+20, 1e+21], "seebeck_coefficient_microvolt_per_K": {"300 K": [380, 205, 93, 25], "600 K": [518, 328, 164, 50], "900 K": [264, 392, 215, 73]}, "seebeck_coefficient_with_scattering_by_density_of_states_microvolt_per_K": {"300 K": [274, 106, 24, 10], "600 K": [384, 215, 76, 21], "900 K": [-272, 243, 126, 32]}, "seebeck_coefficient_by_axis_microvolt_per_K": {"best conducting": {"300 K": [380, 205, 93, 22], "600 K": [518, 327, 163, 45], "900 K": [349, 391, 212, 68]}, "second": {"300 K": [390, 216, 98, 26], "600 K": [528, 338, 171, 48], "900 K": [207, 398, 220, 66]}, "third": {"300 K": [344, 172, 53, 69], "600 K": [467, 291, 149, 115], "900 K": [-217, 377, 256, 147]}}, "conductivity_over_relaxation_time_1e18_per_ohm_m_s": {"300 K": [0.096, 0.87, 6.3, 39], "600 K": [0.069, 0.67, 5.7, 38], "900 K": [0.089, 0.56, 5.1, 36]}, "conductivity_over_relaxation_time_by_axis_1e18_per_ohm_m_s": {"best conducting": {"300 K": [0.22, 2.0, 14, 83], "600 K": [0.16, 1.5, 13, 81], "900 K": [0.18, 1.3, 11, 77]}, "second": {"300 K": [0.053, 0.49, 4.0, 27], "600 K": [0.042, 0.41, 3.6, 26], "900 K": [0.061, 0.35, 3.3, 24]}, "third": {"300 K": [0.016, 0.13, 0.63, 6.6], "600 K": [0.0083, 0.077, 0.52, 7.0], "900 K": [0.024, 0.063, 0.53, 7.5]}}, "undoped_seebeck_coefficient_microvolt_per_K": {"300 K": -499, "600 K": -281, "900 K": -199}, "undoped_seebeck_coefficient_with_scattering_by_density_of_states_microvolt_per_K": {"300 K": -974, "600 K": -514, "900 K": -343}, "undoped_seebeck_coefficient_by_axis_microvolt_per_K": {"best conducting": {"300 K": -181, "600 K": -119, "900 K": -110}, "second": {"300 K": -713, "600 K": -370, "900 K": -238}, "third": {"300 K": -975, "600 K": -558, "900 K": -408}}, "undoped_conductivity_over_relaxation_time_1e18_per_ohm_m_s": {"300 K": 5.1e-06, "600 K": 0.0063, "900 K": 0.09}, "undoped_conductivity_over_relaxation_time_by_axis_1e18_per_ohm_m_s": {"best conducting": {"300 K": 7.9e-06, "600 K": 0.0098, "900 K": 0.15}, "second": {"300 K": 4.2e-06, "600 K": 0.0052, "900 K": 0.07}, "third": {"300 K": 3.4e-06, "600 K": 0.004, "900 K": 0.05}}, "undoped_carriers_of_each_sign_per_cm3": {"300 K": 14000000000000.0, "600 K": 2.2e+16, "900 K": 4.1e+17}, "fermi_level_below_the_valence_band_top_eV": {"300 K": [-0.04, 0.03, 0.13, 0.4], "600 K": [-0.17, -0.04, 0.1, 0.4], "900 K": [-0.31, -0.14, 0.06, 0.38]}, "conductivity_mass_in_electron_masses": {"300 K": [0.29, 0.32, 0.45, 0.73], "600 K": [0.41, 0.42, 0.5, 0.74], "900 K": [0.5, 0.51, 0.55, 0.77]}, "seebeck_mass_in_electron_masses": {"300 K": [0.41, 0.47, 0.71, 0.84], "600 K": [0.61, 0.63, 0.75, 0.84], "900 K": [0.73, 0.73, 0.79, 0.83]}, "highest_power_factor_over_relaxation_time_1e10_W_per_m_K2_s": {"300 K": 5.6, "600 K": 16, "900 K": 27}, "doping_at_that_power_factor_per_cm3": {"300 K": 2e+20, "600 K": 2e+20, "900 K": 3e+20}, "seebeck_coefficient_at_that_power_factor_microvolt_per_K": {"300 K": 79, "600 K": 129, "900 K": 147}, "with_a_coefficient_of_at_least_100_microvolt_per_K": {"highest_power_factor_over_relaxation_time_1e10_W_per_m_K2_s": {"300 K": 5.4}, "doping_at_that_power_factor_per_cm3": {"300 K": 8e+19}, "seebeck_coefficient_at_that_power_factor_microvolt_per_K": {"300 K": 101}}, "gap_of_these_bands_eV": 0.61}, "structure": {"cell": {"a": 14.825, "b": 4.427, "c": 6.43, "beta": 115.76}, "sites": [["Ag", "2a", 0, 0, 0], ["Cd", "2a", 0.3273, 0, 0.3238], ["Ga", "2a", 0.6592, 0, 0.6402], ["Te", "2a", 0.1593, 0, 0.8831], ["Te", "2a", 0.5006, 0, 0.2534], ["Te", "2a", 0.8247, 0, 0.59]], "relaxed_in": "r²SCAN+rVV10", "starting_structure": "a calculated one, made by putting other elements into a structure from the Materials Project or the Crystallography Open Database and relaxing it with the learned potential PET-OMat"}, "ground_state": {"method": "r²SCAN+rVV10", "program": "dft", "energy_above_hull_meV_per_atom": 22, "magnetic_order": "none"}, "notes_on_the_results": {"notes": ["The bands are r²SCAN's, corrected by a fit to HSE06's own levels at 42 k-points. Near the edges the fit misses a point that is left out of it by about 2 meV, on average.", "The bands have a gap of 0.61 eV, against a gap of 0.22 eV in r²SCAN with spin–orbit coupling. HSE06 was made self-consistent on a thin k-mesh, which can widen a narrow gap by about 0.05 eV.", "Within 0.3 eV of their top, the valence bands have maxima at Γ (one valley).", "The undoped crystal's own electrons and holes change the coefficient by 10 μV/K or more up to 10¹⁸ per cm³ at 900 K, and the second set's often at heavier doping and lower temperature too. Those values hang on the gap, and on giving electrons and holes the same relaxation time.", "The values without an axis are for grains of all orientations side by side. In so low a symmetry the axes are the conductivity's principal ones, which are found anew at each doping and temperature. It can conduct under 5% as well along the third as it does at best, so the coefficient there is of little use, and a few carriers of the other sign can set it.", "The highest power factor is sought among the dopings of 10¹⁷ to 10²¹ per cm³ that give the coefficient the carriers' own sign, and leave the Fermi level within 0.5 eV of the gap. At 300 K its coefficient is under 100 μV/K in size, so the carriers' own conduction of heat would leave a poor thermoelectric."]}, "run_times": {"this_property": ["r²SCAN single point, 2 runs (6 atoms): 13 s (48 k-points) and 14 s (192 k-points) on 4 vCPUs.", "r²SCAN single point with band energies, 2 runs (6 atoms, 135 k-points): 15 s (bands at 16 k-points) and 41 s (bands at 164 k-points) on 4 vCPUs (Intel Xeon 6975P-C).", "r²SCAN+SOC single point with band energies, 7 runs (6 atoms, 120 k-points): from 17 s (bands at 4 k-points) to 1.9 min (bands at 122 k-points) on 16 vCPUs, summing to 4.8 min.", "Gaussian-process model of a hybrid's correction to the bands, 3 runs: 2 s each on 4 vCPUs (AMD EPYC), summing to 6 s.", "HSE06+SOC single point with band energies, 2 runs (6 atoms, 30 k-points, light settings): 2.2 min (bands at 12 k-points) and 4.9 min (bands at 18 k-points) on 16 vCPUs (Intel Xeon).", "BoltzTraP2, band interpolation and Boltzmann transport (6 atoms, 8 bands, 488 irreducible k-points): 20 s on 4 vCPUs (AMD EPYC).", "BoltzTraP2, band interpolation and search for valleys (6 atoms, 8 bands, 488 irreducible k-points): 18 s on 4 vCPUs (AMD EPYC).", "Together these used 3.3 vCPU-hours."]}}